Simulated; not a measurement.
{"formula": "MgAgGa14", "space_group": "P4/mmm", "property": "electric field gradients and quadrupole couplings", "method": {"name": "r²SCAN", "program": "dft", "known_error": "In our tests on 74 crystals, 83 quadrupole couplings of various elements lay typically 10% from the measured ones, and within 25% four times in five, though small ones can be far off."}, "caution": "Some of these results are doubtful; see the notes after them.", "values": {"sites": null}, "structure": {"cell": {"a": 5.866, "c": 8.257}, "sites": [["Mg", "1a", 0, 0, 0], ["Ag", "1c", 0.5, 0.5, 0], ["Ga", "1b", 0, 0, 0.5], ["Ga", "1d", 0.5, 0.5, 0.5], ["Ga", "2e", 0, 0.5, 0.5], ["Ga", "2f", 0, 0.5, 0], ["Ga", "8r", 0.2518, 0.2518, 0.2484]], "relaxed_in": "r²SCAN", "starting_structure": "a calculated one from the Alexandria database"}, "ground_state": {"method": "r²SCAN", "program": "dft", "energy_above_hull_meV_per_atom": 125, "magnetic_order": "none"}, "notes_on_the_results": {"notes": ["The gradients are for atoms at rest. Vzz is the tensor's principal value of largest size, in 10²¹ V/m², and η its asymmetry. C_Q is the size of eQVzz/h, for ⁶⁹Ga, which has spin 3/2 and Q = +171 mb (Stone, IAEA, INDC(NDS)-0833, 2021). A site's number counts its element's sites in the structure's order. None is given as a value, since a gradient at Ga didn't settle.", "The gradient at Ga1 didn't settle, since its Vzz of about +0.75 changes by 0.34 on a coarser mesh of k-points.", "At Ga2, Vzz = −0.192 along c and η = 0, so ⁶⁹Ga has C_Q = 0.792 MHz and its NQR line at 0.396 MHz. A coarser mesh of k-points changes it by 19%.", "The gradient at Ga3 didn't settle, since its Vzz of about +0.46 changes by 0.13 on a coarser mesh of k-points.", "At Ga4, Vzz = −3.08 at right angles to c (towards a neighbouring Mg) and η = 0.09, so ⁶⁹Ga has C_Q = 12.7 MHz and its NQR line at 6.37 MHz. A coarser mesh of k-points changes it by 8%.", "At Ga5, Vzz = −1.23 along its bonds to Ga and Mg and η = 0.37, so ⁶⁹Ga has C_Q = 5.07 MHz and its NQR line at 2.59 MHz. A coarser mesh of k-points changes it by 13%.", "By Löwdin's projections, Ga2's p orbital along the axis of Vzz holds 0.57 electrons, and the two across it 0.58 each on average; Ga4's p orbital along the axis of Vzz holds 0.79 electrons, and the two across it 0.65 each on average; Ga5's p orbital along the axis of Vzz holds 0.68 electrons, and the two across it 0.62 each on average. These counts move charge from anions to cations, so they compare only between sites with like neighbours, and to about 0.03 electron. In our tests an imbalance of under 0.2 electron followed the gradient poorly.", "Vzz at other sites: Mg +0.05, Ag −0.58. Vzz at Ag is unsure, since it changes much with the k-points.", "At another element's site that isn't called unsure, a coarser mesh of k-points may change the gradient by up to a quarter, or by 0.04 × 10²¹ V/m² where it is small."]}, "run_times": {"this_property": ["r²SCAN single point with electric field gradients (16 atoms, 640 k-points): 16 s on 16 vCPUs (Intel Xeon).", "r²SCAN single point with electric field gradients (16 atoms, 288 k-points): 54 s on 4 vCPUs (Intel Xeon).", "r²SCAN single point (16 atoms, 768 k-points): 40 s on 16 vCPUs (Intel Xeon).", "Together these used 19 vCPU-minutes."]}}